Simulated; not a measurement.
{"formula": "Sr3Ga3N5", "space_group": "P-1", "property": "orbital make-up of the electronic states", "method": {"name": "r²SCAN, with Löwdin's projections of the states", "program": "our DFT code", "known_error": "In our tests on 61 crystals, our DFT code and VASP agreed within 0.05 eV on a centre and 1 point on a share nine times in ten, but another choice of orbitals often changes a share by 10 to 60% of itself, and typically moves a centre by 0.1 eV, or by 0.3 for an early metal's d and 0.7 for a metal's p."}, "notes": ["Our DFT code projects the states on free atoms' orbitals, made orthogonal by Löwdin's method, and our own script averages over energy, so counts and shares are approximate.", "A shell's centre is the mean energy of the middle 80% of its filled states, over all its element's atoms, and its marks are the means around their 10% and 90% points. Its count includes its share of the bonds, so a formally empty shell has one too.", "What a shell has below the lowest energy that is counted, as in the 2s bands of N, O and F, is left out, so its count can be short.", "Energies are from the valence-band top, and states are counted down to −12 eV, or −17 for Ga 4s. A shell may have gaps between its marks, so its centre is a mean and needn't be a level. Weight in a distant band can pull a mark far out, and the centre too.", "The shares of the highest filled and the lowest empty state are means over any states that are degenerate with them. Those within 0.3 eV can differ, since a flatter band nearby can outweigh that state.", "The empty d shell of Sr is projected on for the shares, and not for the counts.", "The d shell of Sr is wide enough to take in part of the neighbours' states, so its weight in the filled states can be too high.", "The remaining notes are on the crystal's structure and ground state.", "The gap in r²SCAN is typically 20 to 30% too narrow, by our tests."], "caution": "Some of these results are doubtful; see the notes after them.", "values": {"filled_shells": {"Ga 4s": {"electrons_per_atom": 0.8, "centre_eV": -7.24, "lower_mark_eV": -14.7, "upper_mark_eV": -3.4}, "Ga 4p": {"electrons_per_atom": 1.1, "centre_eV": -3.37, "lower_mark_eV": -9.6, "upper_mark_eV": -1.4}, "N 2p": {"electrons_per_atom": 4.5, "centre_eV": -1.82, "lower_mark_eV": -4.7, "upper_mark_eV": -0.4}}, "shares_within_0.3_eV_of_the_valence_band_top_percent": {"N 2p": 88, "Sr 4d": 6, "Ga 4p": 1, "the rest": 5}, "shares_within_0.3_eV_of_the_conduction_band_bottom_percent": {"Ga 4s": 10, "Sr 4d": 9, "N 2p": 9, "Ga 4p": 2, "the rest": 70}, "shares_of_the_highest_filled_state_percent": {"N 2p": 91, "Sr 4d": 4, "the rest": 4}, "shares_of_the_lowest_empty_state_percent": {"Ga 4s": 10, "Sr 4d": 9, "N 2p": 3, "Ga 4p": 2, "the rest": 76}}, "structure": {"cell": {"a": 5.932, "b": 7.212, "c": 8.684, "alpha": 108.36, "beta": 103.6, "gamma": 95.26}, "sites": [["Sr", "2i", 0.1563, 0.1548, 0.2025], ["Sr", "2i", 0.1681, 0.3623, 0.8733], ["Sr", "2i", 0.3185, 0.911, 0.6087], ["Ga", "2i", 0.2089, 0.455, 0.5686], ["Ga", "2i", 0.3775, 0.6212, 0.2844], ["Ga", "2i", 0.4088, 0.8159, 0.973], ["N", "2i", 0.1139, 0.5525, 0.3817], ["N", "2i", 0.2458, 0.7231, 0.11], ["N", "2i", 0.2658, 0.0267, 0.9061], ["N", "2i", 0.3389, 0.213, 0.5272], ["N", "2i", 0.4553, 0.6094, 0.7771]], "relaxed_in": "r²SCAN", "starting_structure": "a measured one from the Crystallography Open Database"}, "ground_state": {"method": "r²SCAN", "program": "our DFT code", "energy_above_hull_meV_per_atom": 0, "magnetic_order": "none"}, "notes_on_the_results": {"notes": ["The rest of the states lies in shells that aren't named, such as most elements' outer s, or in no orbital, as between the atoms. At the conduction-band bottom it is so large that the named shells are a poor description. Most metals' empty p shells aren't projected on, so their neighbours' counts and shares take in part of that weight."]}, "run_times": {"this_property": ["Our DFT code, r²SCAN single point with density of states, 2 runs (22 atoms, 80 k-points, 630-point k-mesh for the density of states): 77 s to 1.8 min each on 16 vCPUs.", "Of these, the runs added for the analysis of the shells used 29 vCPU-minutes.", "Of these, the runs added for the analysis of the band edges used 21 vCPU-minutes."]}}